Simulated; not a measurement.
{"formula": "KPbInCl4", "space_group": "I4mm", "property": "electric field gradients and quadrupole couplings", "method": {"name": "r²SCAN+rVV10", "program": "dft", "known_error": "In our tests on 74 crystals, 83 quadrupole couplings of various elements lay typically 10% from the measured ones, and within 25% four times in five, though small ones can be far off."}, "notes": ["The gradients are for atoms at rest. Vzz is the tensor's principal value of largest size. A coupling is the size of eQVzz/h, for the isotope's tabulated quadrupole moment Q (Stone, IAEA, INDC(NDS)-0833, 2021). A site's number counts its element's sites in the structure's order.", "Spin–orbit coupling is left out, which can move the gradients at and beside Pb and In. In our tests it moved some heavy elements' by next to nothing, and Bi's in Bi₂Se₃ by over half.", "We haven't compared a gradient at Pb with measurement, so the known error doesn't cover it.", "The remaining notes are on the crystal's structure and ground state.", "Without spin–orbit coupling, the gap in r²SCAN+rVV10 of a halide of Tl or Pb is typically about 10% too narrow.", "With spin–orbit coupling a gap in r²SCAN+rVV10 is usually too narrow, so it needn't be nearer the real one than the gap without."], "structure": {"cell": {"a": 5.506, "c": 15.993}, "sites": [["K", "2a", 0, 0, 0], ["Pb", "2a", 0, 0, 0.3629], ["In", "2a", 0, 0, 0.7152], ["Cl", "2a", 0, 0, 0.1896], ["Cl", "2a", 0, 0, 0.553], ["Cl", "4b", 0, 0.5, 0.3936]], "relaxed_in": "r²SCAN+rVV10", "starting_structure": "a calculated one from the Alexandria database"}, "values": {"sites": {"K": {"Vzz_1e21_V_per_m2": -1.0, "asymmetry": 0.0, "isotope": "39K", "quadrupole_coupling_size_MHz": 1.46, "highest_NQR_line_MHz": 0.729}, "Pb": {"Vzz_1e21_V_per_m2": 1.24, "asymmetry": 0.0}, "In": {"Vzz_1e21_V_per_m2": -19.2, "asymmetry": 0.0, "isotope": "115In", "quadrupole_coupling_size_MHz": 358, "highest_NQR_line_MHz": 59.6}, "Cl1": {"Vzz_1e21_V_per_m2": 4.19, "asymmetry": 0.0, "Vzz_axis": "along c (along its bonds to K and Pb)", "isotope": "35Cl", "quadrupole_coupling_size_MHz": 8.27, "highest_NQR_line_MHz": 4.14}, "Cl2": {"Vzz_1e21_V_per_m2": 8.1, "asymmetry": 0.0, "Vzz_axis": "along c (towards a neighbouring In)", "isotope": "35Cl", "quadrupole_coupling_size_MHz": 16.0, "highest_NQR_line_MHz": 8.0}, "Cl3": {"Vzz_1e21_V_per_m2": 7.07, "asymmetry": 0.05, "Vzz_axis": "at right angles to c (towards a neighbouring Pb)", "isotope": "35Cl", "quadrupole_coupling_size_MHz": 14.0, "highest_NQR_line_MHz": 6.98}}}, "ground_state": {"method": "r²SCAN+rVV10", "program": "dft", "energy_above_hull_meV_per_atom": 135, "magnetic_order": "none"}, "notes_on_the_results": {"notes": ["By Löwdin's projections, Cl1's p orbital along the axis of Vzz holds 1.79 electrons, and the two across it 1.90 each on average; Cl2's p orbital along the axis of Vzz holds 1.71 electrons, and the two across it 1.92 each on average; Cl3's p orbital along the axis of Vzz holds 1.72 electrons, and the two across it 1.92 each on average. These counts move charge from anions to cations, so they compare only between sites with like neighbours, and to about 0.03 electron. In our tests such counts followed large changes of a gradient, but not always those of about 10%."]}, "run_times": {"this_property": ["r²SCAN+rVV10 single point with electric field gradients (7 atoms, 147 k-points): 8 s on 4 vCPUs (AMD EPYC).", "r²SCAN+rVV10 single point (7 atoms, 147 k-points): 9 s on 4 vCPUs (AMD EPYC).", "Together these used 68 vCPU-seconds."]}}